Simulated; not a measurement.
{"formula": "PdPtZn", "space_group": "Pm", "property": "surface energy and work function", "of": {"face": "(1 0 0)", "terminations": ["half a plane of Pd, with Zn at 0.95 Å and Pd at 1.27 Å beneath it as cut", "half a plane of Pd, with Zn at 0.97 Å and Pt at 1.29 Å beneath it as cut"]}, "method": {"name": "r²SCAN on a slab", "program": "dft", "known_error": "In our r²SCAN tests, work functions were 0.2 eV too low on average and up to 0.7 (37 faces of 16 crystals), and five elements' mean surface energies within 21% of measurement; compounds' are untested."}, "notes": ["The surface stress is rough: in our test on one face of a metal, it went from 0.8 to 1.9 N/m with the mesh and the thickness.", "The cut leaves half of one plane on each side, and a face that ends in a whole plane can have very different values.", "The cut breaks 21.1 Pd–Zn (2.64 to 2.70 Å), 18.5 Pd–Pt (2.70 to 3.05 Å), 10.6 Pt–Zn (2.69 Å) and 2.6 Pd–Pd (2.81 Å) bonds per nm², for the two new faces together.", "The slab's two sides differ, so its energy and stress are their means, and any pair of numbers is in the order of the terminations.", "The slab is bare and stoichiometric. A learned potential (PET-OMat) chose its cut and starting positions, from which r²SCAN relaxed it, with its middle held. A reconstruction may have been missed, and no other thickness was tried.", "The values leave out spin–orbit coupling."], "values": {"mean_surface_energy_J_per_m2": 1.58, "work_function_eV": [4.69, 4.72], "mean_tensile_surface_stress_averaged_over_directions_N_per_m": 1.3, "outer_atoms_move_out_from_slab_middle_A": [{"Pd": -0.02}, {"Pd": -0.02}]}, "structure": {"cell": {"a": 4.604, "b": 2.826, "c": 6.703, "beta": 97.36}, "sites": [["Pd", "1a", 0, 0, 0], ["Pd", "1a", 0.2793, 0, 0.6509], ["Pt", "1a", 0.5608, 0, 0.2964], ["Pt", "1b", 0.7794, 0.5, 0.6487], ["Zn", "1b", 0.0704, 0.5, 0.3274], ["Zn", "1b", 0.4922, 0.5, 0.9698]], "relaxed_in": "r²SCAN", "starting_structure": "a calculated one from the Alexandria database", "slab": {"atoms": 36, "thickness_A": 13.7, "surface_cell": {"a": 2.83, "b": 13.41, "gamma": 90.0}}}, "ground_state": {"method": "r²SCAN", "program": "dft", "energy_above_hull_meV_per_atom": 8, "magnetic_order": "none"}, "notes_on_the_results": {"notes": ["Another cut of this face gives 1.55 J/m², as the mean of its two sides."]}, "run_times": {"this_property": ["The learned potential PET-OMat, first guess at the structure, which DFT may not use (6 atoms): 10 s on 4 vCPUs (AMD EPYC).", "The learned potential PET-OMat, screening and relaxations of candidate slabs, 3 runs (at most 112 atoms): from 35 s (1 face) to 3.5 min (13 faces) on 16 vCPUs (AMD EPYC), summing to 5.1 min.", "r²SCAN relaxation in a fixed cell, 5 runs (cell with vacuum): from 19 s (12 atoms, 104 k-points, 4 steps) to 96 s (36 atoms, 39 k-points, 5 steps) on 16 vCPUs, summing to 4.3 min.", "r²SCAN single point, 9 runs: from 15 s (6 atoms, 2,400 k-points) to 78 s (36 atoms, 100 k-points, cell with vacuum) on 16 vCPUs, summing to 5.4 min.", "Together these used 3.9 vCPU-hours.", "These runs were for 5 cuts of its faces together."]}}